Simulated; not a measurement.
{"fragment": "cyclo[CH(O)CHCHCHCH]", "formula": "C5H5O", "face": "Ni(111)", "about": "Part of a network of reactions for the thermal atomic layer deposition of Ni on itself. The slab was cut from the crystal at rev-vdW-DF2's lattice (a = 3.497 Å), and is 6.1 Å thick, with its lowest 50% of atoms held. It's a magnet in rev-vdW-DF2, with up to 0.7 μB on an atom, and the learned potentials that proposed its structures take no spin. In rev-vdW-DF2's tests of this slab with Cl, CO and an adatom, a finer k-mesh than the energies' moved an energy of adsorption by up to 0.01 eV (0.8%), a wider cell (where the site was the same) by 0.007 eV (0.4%), and more held layers by 0.01 eV (0.6%), where the percentages are of those energies' mean size. r²SCAN+rVV10 makes the clean slab a stronger magnet than rev-vdW-DF2 does (0.81 μB an atom against 0.65), and can stand apart on it: counted from CH₄ and H₂, it puts a C atom 0.48 eV higher, against at most 0.13 on the pure metals without spin.", "method": "Plane-wave PAW DFT. rev-vdW-DF2 made the structures and vibrations, from starts that learned potentials proposed, and r²SCAN+rVV10, optB88-vdW and RPBE are single points on those structures. optB88-vdW is close kin to rev-vdW-DF2, so their agreement shows little, and RPBE has no dispersion, so it binds large fragments too weakly. A star marks what is adsorbed. Each fragment is alone in its cell on a clean face, where a film that grows is crowded and rough. Energies are electronic, with no zero-point energy unless they say so. The slab is Ni64, with its lowest 32 atoms held, in a cell of 0.85 nm² by 22.5 Å, with a dipole correction. Its k-mesh is 2×2 shifted for structures and 3×3 shifted for energies, which are extrapolated from a Gaussian smearing of 0.2 eV. Each energy had a search for lower electronic states. rev-vdW-DF2's also tested for a magnet, and the other methods have spin only where it found one. Free molecules and solids were relaxed in rev-vdW-DF2 too, in cells and meshes of their own, and each method has one cutoff for them and the slab. Atoms count as bonded within 1.22 times the sum of their covalent radii plus 0.1 Å, and hollows of different stacking aren't told apart. Wavenumbers are with the slab held still, so by the reduced mass the stretch of a bond to one of its atoms is too low, by up to about half where that atom is much the lighter.", "search": "The learned potential PET-MAD relaxed 112 starts, which were made by docking it at random sites. It then tried 96 changes to the lowest. Another learned potential relaxed 144 more starts. DFT relaxed 5 of the proposed structures.", "known_errors": ["Against 9 binding energies of H, O and small molecules on Ru, Rh and Ir, derived from measurements, the mean absolute error was 0.33 eV (29% of the mean size) in rev-vdW-DF2, 0.49 (43%) in r²SCAN+rVV10, 0.33 (29%) in optB88-vdW and 0.29 (25%) in RPBE. In rev-vdW-DF2, all of them were too strong. RPBE's error is mostly that of NH₃ and two alkanes, which it binds too weakly or not at all. In rev-vdW-DF2, 7 differences between them of over 0.2 eV (0.61 on average) were 25% off, and 100% had the right sign. So rev-vdW-DF2 missed our pass mark (0.2 eV and 25%, with differences under 50% off and 85% right in sign). Trends between faces are barely tested. No measured case had a halogen, a precursor or a large ligand, or was on Mo or a compound.", "A random 75 early fragments were searched again, about three times as hard and from another seed. In rev-vdW-DF2 that found a state over 0.1 eV lower (3% of a mean formation energy) in 6 of them, by at most 0.8 eV. The larger ones among them had had about 50 to 65 starts on PET-MAD, where later ones have 112."], "first_starts_that_became_something_else_on_PET-MAD": {"cyclo[C(O)CHCHCHCH]* + H*": 28, "cyclo[CCHCH(O)CHCH]* + H*": 3, "[C]1[C][CH]2[O][CH]2[CH]1* + 2 H*": 2, "cyclo[CH(CHO)CHCHCH]*": 1}, "formation_energy_eV": {"reaction": "H2O(g) + 5 CH4(g) → cyclo[CH(O)CHCHCHCH]* + 8.5 H2(g)", "rev-vdW-DF2": 5.19, "r²SCAN+rVV10": 5.68, "optB88-vdW": 5.19, "RPBE": 7.54, "range": "2.35 eV, 40% of their mean size (0.49 eV without RPBE)", "signs": "agree"}, "in_rev-vdW-DF2": {"bonded": "O to 2 Ni; C to 1 Ni (×4)", "bonds_to_the_slab_Å": {"O1–Ni(s)": [1.92, 1.99], "C4–Ni(s)": [2.05], "C6–Ni(s)": [2.08], "C8–Ni(s)": [2.03], "C10–Ni(s)": [1.99]}, "own_bonds_Å": {"O1–C2": 1.44, "C2–C4": 1.53, "C4–C6": 1.43, "C6–C8": 1.47, "C2–C10": 1.53, "C8–C10": 1.46}, "bader_charge_e": -0.76, "bader_charges_e": {"O1": -0.99, "C2": 0.49, "C4": -0.13, "C6": -0.11, "C8": -0.12, "C10": -0.13}, "work_function_eV": {"clean": 5.33, "with_it": 4.39}, "d_band_centre_of_the_bonded_atoms_when_clean_eV": -1.46, "moment_of_the_cell_μB": {"clean": 41.45, "with_it": 40.53}, "largest_move_of_a_slab_atom_Å": 0.18, "wavenumbers_cm-1": "90 102 168 284 340 367 385 450 543 563 687 700 751 791 832 886 903 932 948 976 1013 1037 1173 1218 1231 1262 1305 1343 2825 3019 3032 3060 3073", "poses_and_their_eV_above_it_on_the_structures_mesh": [["O to 2 Ni; C to 1 Ni (×4)", 0.0], ["O to 2 Ni; C to 1 Ni (×4)", 0.02], ["O to 2 Ni; C to 1 Ni (×4); C to 2 Ni", 0.17]], "structure_Å": "O1 0.00 0.00 1.59; C2 0.74 0.99 2.32; H3 0.63 0.73 3.39; C4 0.24 2.42 2.10; H5 -0.73 2.72 2.50; C6 1.37 3.30 2.08; H7 1.35 4.34 2.41; C8 2.60 2.52 2.01; H9 3.53 2.86 2.49; C10 2.23 1.10 1.96; H11 2.91 0.36 2.40; Ni(s) 0.63 -1.22 0.14; Ni(s) -0.69 0.88 0.02; Ni(s) 0.57 3.05 0.17; Ni(s) 3.10 3.02 0.11; Ni(s) 2.00 0.87 0.00"}, "run_times": ["a search for a fragment's poses with the learned potential PET-MAD (75 atoms): 889 s on 16 vCPUs (Intel Xeon).", "relaxations with a learned potential, and not DFT (75 atoms): 23 s on one shared H100.", "rev-vdW-DF2 relaxation of a slab, 6 runs (64 to 75 atoms): 78 to 728 s each on 16 vCPUs (AMD EPYC, Intel Xeon).", "rev-vdW-DF2 single point on a slab, with a search for lower electronic states, 3 runs (64 to 75 atoms): 145 to 340 s each on 16 vCPUs (AMD EPYC, Intel Xeon).", "r²SCAN+rVV10 single point on a slab, with a search for lower electronic states, 2 runs (64 to 75 atoms): 550 to 882 s each on 16 vCPUs (Intel Xeon).", "optB88-vdW single point on a slab, with a search for lower electronic states, 2 runs (64 to 75 atoms): 158 to 175 s each on 16 vCPUs (AMD EPYC).", "RPBE single point on a slab, with a search for lower electronic states, 2 runs (64 to 75 atoms): 162 to 316 s each on 16 vCPUs (AMD EPYC, Intel Xeon).", "rev-vdW-DF2 force constants of an adsorbate by finite differences in the DFT code, 2 runs (75 atoms): 640 to 1,005 s each on 16 vCPUs (AMD EPYC, Intel Xeon)."]}